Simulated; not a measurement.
{"capacitor": "A film of tetragonal (P4mm) BaTiO₃ (001), 17 cation planes thick, ending in TiO₂, at the polar bulk's lattice, between SrO-ended SrRuO₃(001) electrodes", "model": "It's a periodic stack at 0 K, which starts as one domain with abrupt, coherent interfaces, though the search may move their outermost anions. One slab of the electrode joins the film's top to the next image's bottom, which shorts the capacitor. The cell's area is 15.7 Å², each plane has 1 of the film's cations, and the electrodes are strained onto it. All but three planes at each face of the film move sideways as one, so in its middle the octahedra can't tilt, nor the film polarise in its plane. Each electrode is centred on the fourfold axis of a simple perovskite's cell, and the stack is held to whatever symmetry it has.", "method": "Plane-wave PAW DFT in VASP 6.6.1 at 520 eV, with 6 irreducible k-points, Gaussian smearing of 0.15 eV and no spin. For each face the learned potential PET-MAD proposed structures, from the registries that keep a simple perovskite's fourfold axis, at one orientation of the electrode. The whole stack's atoms and its third cell vector were then relaxed in r²SCAN+rVV10, with PET-MAD proposing the steps. Every other method is a single point on that structure. A barrier is the distance from the Fermi level to the film's band edge, extrapolated to its outermost cations along the straight line of the electrostatic potential at its middle's atoms, whose slope is the field. In a polar (001) fluorite that line is fitted with a tail from each face, which falls to 31% a plane, so its field is the one that the middle would have without the faces' distortions. r²SCAN+rVV10's edges are those of a crystal that repeats the film's middle, on a Γ-centred mesh and without spin–orbit coupling. Each other method's edges are those, moved by its difference from r²SCAN+rVV10 in the bulk. r²SCAN+rVV10, PBEsol, LDA and RPBE, whose gaps are too small, are each self-consistent in the whole stack, as is TASK, whose gap is wider. The values with HSE06's edges keep r²SCAN+rVV10's potential and Fermi level in the stack. The polarisation is the Berry phase of the crystal that repeats the middle, and the displacement field adds the electrons' response to the film's field, by PBEsol's optical permittivity. A layer's offset is null where it lacks a fifth or more of the bulk's anions. A contact is a pair within 1.2 times the sum of its covalent radii, and isn't a bond where anions lie between two metals.", "known_errors": "These ideal interfaces miss our marks against measured ones, which are rough, oxidised and full of defects. Our 52 barriers with HSE06's edges are a mean of 0.6 eV (28%) off, counting three that we couldn't calculate as wholly wrong, and their changes between electrodes 0.47 eV (94%), with 71% of signs right. In GaN the Fermi level always came out too near the valence band, by up to 1.2 eV. In our own tests, HSE06 in the whole stack differed from its edges alone by a mean of 0.15 eV, and by up to 0.7 (25%). An electrode twice as thick moved two stacks' barriers by up to 0.07 eV (3%), and Quantum ESPRESSO matched VASP's PBEsol barriers to a mean of 0.01 eV (under 1%). The barriers' changes on switching also miss our mark. Eight are a mean of 0.7 eV (130%) from measured ones, which is worse than guessing no change. SrRuO₃'s screening length on BaTiO₃ is 2.1 and 3.4 times two measured ones. An electrode twice as thick moved two stacks' changes by 0.05 eV (14 and 10%). Faces of nearly the same energy can have very different barriers, and the search can miss a lower one. Between HfO₂, Hf₀.₅Zr₀.₅O₂ and ZrO₂ on one electrode, beyond the usual shift between those films, 30% of the barriers differed by over 0.25 eV (14% of their mean), and the worst by 2.5 eV, which can reverse the change on switching. So such a difference may come from the face that was found, and not from the film or electrode.", "numerical_checks": "The relaxation took 12 DFT points, and left a largest force of 0.048 eV/Å. A single point with spin ended with moments of up to 1.48 µB, on Ru, and an energy 0.980 eV a cell lower. A finer k-mesh moves PBEsol's barriers by up to 0.022 eV (1.2% of its gap), and the voltage across the film from -0.638 to -0.643 V (by 1%). Spin moves r²SCAN+rVV10's barriers by up to 0.071 eV (3.2% of its gap), and the voltage across the film from -0.710 to -0.716 V (by 1%).", "doubts": ["Some of these results are doubtful; see the notes after them."], "the_film's_bulk": {"lattice": "stress-free", "atoms_in_its_cell": 5, "that_cell's_r²SCAN+rVV10_edges_A": [3.965, 3.965, 4.061], "angles_deg": [90.0, 90.0, 90.0], "gaps_eV": {"r²SCAN+rVV10": 2.23, "PBEsol": 1.83, "LDA": 1.78, "RPBE": 1.91, "TASK": 2.62, "HSE06": 3.33}, "the_polar_phase's_r²SCAN+rVV10_polarisation_across_the_film_uC_per_cm2": 34.4, "its_PBEsol_optical_permittivity": 5.65}, "the_electrodes": {"crystal": "cubic perovskite SrRuO₃", "face": "SrO-ended SrRuO₃(001)", "r²SCAN+rVV10_bulk_a_b_c_A": [3.919, 3.919, 3.919], "principal_strains_to_fit_the_film_percent": [1.2, 1.2], "atomic_planes": 7, "atoms_in_its_first_plane": {"Sr": 1, "O": 1}}, "on_switching": {"about": "The downward state is the upward one inverted. Each electrode keeps one registry in both polarities, but its bonding can change. The effective screening length is ε₀ times the barrier's change over the displacement field's, and is negative where that bonding outweighs the imperfect screening.", "either_electrode": {"electron_barrier_with_the_polarisation_pointing_away_less_towards_it_eV": {"r²SCAN+rVV10": 0.71, "PBEsol": 0.64, "LDA": 0.64, "RPBE": 0.66, "TASK": 0.8, "the_methods_agree_in_sign": "yes", "PBEsol_on_a_finer_k-mesh": 0.64, "r²SCAN+rVV10_with_spin": 0.72}, "r²SCAN+rVV10_effective_screening_length_A": 0.156}}, "polarised_upwards": {"outcome": "It stays polar, with 62% of the bulk's polarisation across its middle.", "between_the_outermost_cation_planes_A": 32.13, "barriers_at_the_bottom_and_top_eV": {"HSE06's edges on r²SCAN+rVV10's line-up": {"for_electrons": [1.49, 0.78], "for_holes": [1.82, 2.53]}, "r²SCAN+rVV10": {"for_electrons": [1.1, 0.39], "for_holes": [1.11, 1.82]}, "PBEsol": {"for_electrons": [0.82, 0.18], "for_holes": [0.99, 1.62]}, "LDA": {"for_electrons": [0.78, 0.14], "for_holes": [0.98, 1.62]}, "RPBE": {"for_electrons": [0.89, 0.23], "for_holes": [1.0, 1.66]}, "TASK": {"for_electrons": [1.31, 0.52], "for_holes": [1.29, 2.09]}, "PBEsol_on_a_finer_k-mesh": {"for_electrons": [0.84, 0.2], "for_holes": [0.96, 1.61]}, "r²SCAN+rVV10_with_spin": {"for_electrons": [1.03, 0.32], "for_holes": [1.17, 1.89]}}, "upward_field_in_the_film_MV_per_cm": {"r²SCAN+rVV10": -2.2, "PBEsol": -2.0, "LDA": -2.0, "RPBE": -2.0, "TASK": -2.5}, "r²SCAN+rVV10_in_the_middle": {"upward_polarisation_of_its_structure_at_no_field_uC_per_cm2": 21.3, "upward_displacement_field_uC_per_cm2": 20.2, "strain_across_the_film_percent": -1.1}, "r²SCAN+rVV10_cation_planes_from_the_bottom": {"height_A": [0.0, 1.98, 4.02, 5.98, 8.05, 10.0, 12.06, 14.02, 16.08, 18.03, 20.09, 22.05, 24.11, 26.07, 28.13, 30.09, 32.13], "cations'_offset_above_their_layer's_anions_A": [0.1, 0.07, 0.08, 0.07, 0.08, 0.07, 0.08, 0.07, 0.09, 0.07, 0.08, 0.07, 0.09, 0.07, 0.08, 0.07, 0.05], "that_offset_in_the_bulk_A": [0.14, 0.13, 0.14, 0.13, 0.14, 0.13, 0.14, 0.13, 0.14, 0.13, 0.14, 0.13, 0.14, 0.13, 0.14, 0.13, 0.14], "states_at_the_Fermi_level_per_eV_and_cation": [0.041, 0.0016, 0.0015, 3.5e-05, 7.9e-05, 1.4e-06, 5e-06, 8.2e-08, 2.2e-06, 1.1e-07, 1.8e-05, 1.6e-06, 0.00026, 2.9e-05, 0.0038, 0.0012, 0.063], "cations'_mean_Bader_charge_e": [2.3, 1.56, 2.3, 1.56, 2.3, 1.56, 2.3, 1.56, 2.3, 1.56, 2.3, 1.56, 2.3, 1.56, 2.3, 1.56, 2.29]}, "r²SCAN+rVV10_interfaces": {"bottom": {"outermost_cations_to_the_electrode's_first_plane_A": 1.95, "that_plane's_buckling_A": 0.06, "outermost_non-metals'_heights_beyond_those_cations_A": {"O": [0.1, 0.1]}, "contacts_from_the_film_to_the_electrode": [{"pair": "Ti–O", "per_nm2": 6.4, "shortest_and_mean_A": [1.98, 1.98]}, {"pair": "O–Sr", "per_nm2": 25.4, "shortest_and_mean_A": [2.69, 2.69]}, {"pair": "Ti–Sr", "per_nm2": 25.4, "shortest_and_mean_A": [3.4, 3.4]}, {"pair": "Ba–Sr", "per_nm2": 6.4, "shortest_and_mean_A": [3.9, 3.9]}], "Bader_charge_of_the_electrode's_nearer_half_e_per_nm2": 1.61, "outermost_non-metals'_mean_Bader_charges_e": {"O": -1.31}, "search": "Of 2 structures relaxed on PET-MAD, no other was distinct and low enough to try in DFT."}, "top": {"outermost_cations_to_the_electrode's_first_plane_A": 1.88, "that_plane's_buckling_A": 0.08, "outermost_non-metals'_heights_beyond_those_cations_A": {"O": [-0.05, -0.05]}, "contacts_from_the_film_to_the_electrode": [{"pair": "Ti–O", "per_nm2": 6.4, "shortest_and_mean_A": [1.84, 1.84]}, {"pair": "O–Sr", "per_nm2": 25.4, "shortest_and_mean_A": [2.79, 2.79]}, {"pair": "Ti–Sr", "per_nm2": 25.4, "shortest_and_mean_A": [3.4, 3.4]}, {"pair": "Ba–Sr", "per_nm2": 6.4, "shortest_and_mean_A": [3.96, 3.96]}], "Bader_charge_of_the_electrode's_nearer_half_e_per_nm2": 0.93, "outermost_non-metals'_mean_Bader_charges_e": {"O": -1.31}, "search": "Of 2 structures relaxed on PET-MAD, no other was distinct and low enough to try in DFT."}}, "r²SCAN+rVV10_structure": {"formula": "Ti9O36Ba8Sr4Ru3", "cell_A": [[3.965, 0.0, 0.0], [0.0, 3.965, 0.0], [0.0, 0.0, 47.691]], "atoms_x_y_z_A": "O 1.98 1.98 -5.89; Sr 0.00 0.00 -5.86; O 0.00 1.98 -3.94; O 1.98 0.00 -3.94; Ru 1.98 1.98 -3.91; O 1.98 1.98 -1.98; Sr 0.00 0.00 -1.92; O 1.98 0.00 -0.10; O 0.00 1.98 -0.10; Ti 1.98 1.98 0.00; O 1.98 1.98 1.91; Ba 0.00 0.00 1.98; O 1.98 0.00 3.94; O 0.00 1.98 3.94; Ti 1.98 1.98 4.02; O 1.98 1.98 5.92; Ba 0.00 0.00 5.98; O 1.98 0.00 7.96; O 0.00 1.98 7.96; Ti 1.98 1.98 8.05; O 1.98 1.98 9.93; Ba 0.00 3.97 10.00; O 1.98 0.00 11.98; O 0.00 1.98 11.98; Ti 1.98 1.98 12.06; O 1.98 1.98 13.95; Ba 0.00 0.00 14.02; O 1.98 0.00 15.99; O 0.00 1.98 15.99; Ti 1.98 1.98 16.08; O 1.98 1.98 17.97; Ba 0.00 3.97 18.03; O 1.98 0.00 20.01; O 0.00 1.98 20.01; Ti 1.98 1.98 20.09; O 1.98 1.98 21.98; Ba 0.00 0.00 22.05; O 1.98 0.00 24.03; O 0.00 1.98 24.03; Ti 1.98 1.98 24.11; O 1.98 1.98 26.00; Ba 0.00 0.00 26.07; O 1.98 0.00 28.04; O 0.00 1.98 28.04; Ti 1.98 1.98 28.13; O 1.98 1.98 30.02; Ba 0.00 0.00 30.09; O 1.98 0.00 32.08; O 0.00 1.98 32.08; Ti 1.98 1.98 32.13; O 1.98 1.98 33.97; Sr 0.00 0.00 34.05; O 0.00 1.98 35.92; O 1.98 0.00 35.92; Ru 1.98 1.98 35.96; O 1.98 1.98 37.91; Sr 0.00 0.00 37.94; O 0.00 1.98 39.85; O 1.98 0.00 39.85; Ru 1.98 1.98 39.87"}}, "notes_on_the_results": {"doubts": ["In this stack, in PBEsol, LDA and RPBE a band edge at a face is within 0.3 eV of the Fermi level or past it, which may pin those methods there."]}, "run_times": ["r²SCAN+rVV10 relaxation of the film's bulk crystal in VASP (5 atoms): 494 s on 32 vCPUs (AMD EPYC).", "r²SCAN+rVV10, PBEsol, LDA, RPBE, TASK band edges of the film's bulk crystal in VASP (5 atoms): 51 s on 32 vCPUs (AMD EPYC).", "HSE06 band edges of the film's bulk crystal in VASP (5 atoms): 881 s on 32 vCPUs (AMD EPYC).", "r²SCAN+rVV10 Berry phases and PBEsol optical permittivity of the film's bulk crystal in VASP (5 atoms): 1,003 s on 32 vCPUs (AMD EPYC).", "r²SCAN+rVV10 relaxation of an electrode's bulk crystal in VASP (5 atoms): 482 s on 16 vCPUs (AMD EPYC).", "search for an interface's structure with the learned potential PET-MAD, 2 runs (35 atoms): 36 to 37 s each on 8 vCPUs (AMD EPYC).", "first relaxation of a capacitor with the learned potential PET-MAD (60 atoms): 15 s on 8 vCPUs (Intel Xeon).", "r²SCAN+rVV10 relaxation of a capacitor in VASP, with steps from PET-MAD, 2 runs (60 atoms): 1,025 to 3,067 s each on 32 vCPUs (AMD EPYC).", "r²SCAN+rVV10 single point of a capacitor in VASP, with Bader charges by critic2 (60 atoms): 400 s on 32 vCPUs (Intel Xeon).", "PBEsol, LDA, RPBE single points of a capacitor in VASP (60 atoms): 353 s on 32 vCPUs (AMD EPYC).", "PBEsol single point of a capacitor in VASP (60 atoms): 280 s on 32 vCPUs (Intel Xeon).", "r²SCAN+rVV10 single point of a capacitor with spin in VASP (60 atoms): 1,134 s on 32 vCPUs (AMD EPYC).", "TASK single point of a capacitor in VASP (60 atoms): 443 s on 32 vCPUs (AMD EPYC).", "r²SCAN+rVV10 band edges and Berry phase of a crystal that repeats the film's middle in VASP (5 atoms): 96 s on 32 vCPUs (AMD EPYC)."]}